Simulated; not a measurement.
{"formula": "Li2CrTiS4", "space_group": "P2/m", "property": "relaxed structure and formation energy", "method": {"name": "r²SCAN", "program": "dft", "known_error": "On magnetic metals in our tests, it missed measured formation enthalpies by 0.08 eV per atom and volumes by 2% on average. Its competing phases and elements may have used any of our builds. Put on one zero, their energies agreed within 0.13 meV per atom in nine of ten, but about one magnetic run in fifty ended in another state."}, "notes": ["A learned potential took the relaxation's first steps, and DFT finished it. No distortion of lower symmetry was looked for, except any that an order of spins or orbitals brings, so the crystal may be unstable against one.", "The hull is built from a list of measured and predicted phases of these elements, in the same method. Most of those were relaxed by a learned potential and then loosely by DFT, which in a few left the potential's cell as it was.", "In our tests the cohesive energies of 22 transition metals missed by 0.4 eV per atom on average, and a compound carries its elements' errors in proportion.", "The states at the Fermi level are averaged over about 0.1 eV.", "A label such as Li1 counts that element's sites, in the structure's order.", "The formation energy is relative to bcc Li, antiferromagnetic bcc Cr, ω-Ti (lower in r²SCAN than its usual form) and orthorhombic S₈.", "Our list of phases has no other structure of this formula, so none was compared.", "Without a U, r²SCAN can turn an insulating sulfide or selenide with moments into a metal, as r²SCAN did GaV₄S₈ in our tests, though most such metals had no gap in HSE06 either.", "r²SCAN can give a metal moments that are too large, or that the real one lacks, and can choose the wrong order."], "caution": "Some of these results are doubtful; see the notes after them.", "values": {"formation_energy_eV_per_atom": -1.435, "energy_above_hull_meV_per_atom": 30, "cohesive_energy_eV_per_atom": 4.33, "band_gap_eV": 0.0, "states_at_fermi_level_per_eV_per_atom": 0.32, "unenhanced_sommerfeld_coefficient_mJ_per_K2_per_mol_of_atoms": 0.76, "density_g_per_cm3": 3.14, "volume_Å3_per_atom": 16.02, "magnetic_order": "ferrimagnetic", "kind_of_order_is_decided_in_this_method": false, "net_moment_μB_per_formula_unit": 2.0, "dimensions_of_bonding": 3, "is_polar": false, "nearest_neighbours_Å": {"Cr–S": 2.43, "Ti–S": 2.48, "Li–S": 2.57}, "neighbours": {"Li1": "6 S at 2.57 Å [LiS₆ octahedron, angles 84 to 96°]", "Li2": "6 S (2 at 2.61 and 4 at 2.62 Å) [LiS₆ octahedron, angles 84 to 96°]", "Cr": "6 S at 2.43 Å [CrS₆ octahedron]", "Ti": "6 S at 2.48 Å [TiS₆ octahedron]", "S1": "2 Cr at 2.43 Å, 1 Ti at 2.48 Å and 3 Li (1 at 2.57 and 2 at 2.62 Å)", "S2": "1 Cr at 2.43 Å, 2 Ti at 2.48 Å and 3 Li (2 at 2.57 and 1 at 2.61 Å)"}, "shortest_distances_of_other_pairs_Å": {"Li–Li": 3.5, "Cr–Ti": 3.5, "Cr–Cr": 3.51, "Ti–Ti": 3.51, "Li–Cr": 3.63, "Li–Ti": 3.63}, "lowest_mixture_of_other_formulas": [{"formula": "LiCrS2", "space_group": "P-3m1", "share_of_atoms": 0.5, "formation_energy_eV_per_atom": -1.299, "structure_is_from": "the Materials Project"}, {"formula": "LiTiS2", "space_group": "P-3m1", "share_of_atoms": 0.5, "formation_energy_eV_per_atom": -1.633, "structure_is_from": "the Materials Project"}], "energy_above_that_mixture_meV_per_atom": 30}, "structure": {"cell": {"a": 6.049, "b": 3.508, "c": 6.372, "beta": 108.58}, "sites": [["Li", "1a", 0, 0, 0], ["Li", "1e", 0.5, 0.5, 0], ["Cr", "1f", 0, 0.5, 0.5], ["Ti", "1g", 0.5, 0, 0.5], ["S", "2m", 0.2356, 0, 0.7276], ["S", "2n", 0.2502, 0.5, 0.2672]], "relaxed_in": "r²SCAN", "before_relaxation": {"source": "a calculated one, made by putting other elements into a structure from the Materials Project or the Crystallography Open Database and relaxing it with the learned potential PET-OMat", "space_group": "P2/m", "cell": {"a": 6.047, "b": 3.49, "c": 6.379, "beta": 108.4}, "sites": [["Li", "1a", 0, 0, 0], ["Li", "1e", 0.5, 0.5, 0], ["Cr", "1f", 0, 0.5, 0.5], ["Ti", "1g", 0.5, 0, 0.5], ["S", "2m", 0.2362, 0, 0.7275], ["S", "2n", 0.2498, 0.5, 0.2665]]}}, "notes_on_the_results": {"notes": ["Through its 6 S, Li1 shares edges with 6 Li, 4 Cr and 2 Ti, and corners with 6 Ti. Through its 6 S, Li2 shares edges with 6 Li, 2 Cr and 4 Ti, and corners with 6 Cr. Through its 6 S, Cr shares edges with 6 Li, 2 Cr and 4 Ti, and corners with 6 Li. Through its 6 S, Ti shares edges with 6 Li, 4 Cr and 2 Ti, and corners with 6 Li.", "The magnetic order is undecided, since the lowest states are too close to rank with confidence.", "Against the structure on which the magnetic orders were first compared, the lowest one's relaxation strains the crystal by up to 1.6%."]}, "run_times": {"relaxation_and_ground_state": ["The learned potential PET-OMat, first guess at the structure, which DFT may not use (8 atoms): 9 s on 4 vCPUs (Intel Xeon).", "r²SCAN single point, 2 runs (8 atoms): 14 s (336 k-points, light settings) and 16 s (80 k-points, spin-polarised) on 4 vCPUs (Intel Xeon).", "r²SCAN single point, 19 runs (spin-polarised): from 5 s (8 atoms, 392 k-points, light settings) to 1.7 min (32 atoms, 90 k-points, light settings) on 16 vCPUs, summing to 5.5 min.", "r²SCAN relaxation, 5 runs (spin-polarised): from 9 s (8 atoms, 300 k-points, 6 steps) to 54 s (16 atoms, 162 k-points, 8 steps) on 16 vCPUs, summing to 2.2 min.", "r²SCAN single point with band energies, 2 runs (8 atoms, 672 k-points, spin-polarised): 8 s (bands at 25 k-points) and 30 s (bands at 487 k-points) on 16 vCPUs.", "Together these used 2.2 vCPU-hours."]}}